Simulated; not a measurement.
{"formula": "K2O2", "space_group": "Cmce", "property": "point defect", "of": {"defect": "O vacancy"}, "method": {"name": "r²SCAN supercell at one k-point, searched from several starting structures in PBEsol, corrected for its size, and set against HSE06's band edges", "program": "VASP 6.6.1, with our DFT code for the band edges and the permittivity, and pydefect 0.10.1 for the correction", "known_error": "Seven anion vacancies' levels were 0.6 eV from measured ones on average; formation energies were 0.5 eV off for Schottky and Frenkel pairs, nearly all in halides, and a like calculation of neutral oxygen vacancies was 0.8 eV off."}, "notes": ["Charges from +2 to −4 were calculated, in a supercell of 48 atoms whose images lie 9.5 Å apart. There, at one mean-value k-point, away from Γ, VASP relaxed 13 defect structures with PBEsol, and then, with r²SCAN, the best at each charge that the defect held. A relaxation stops, often at its first step in the second functional, once it is predicted to gain under 4 meV more in the first or 8 meV in the second, and that gain is counted. One that runs out of steps may have up to 50 meV left. The size correction (after Kumagai and Oba) uses a static permittivity of 5.6 to 5.7 by axis.", "Each charge's spin was chosen at a k-point that splits degenerate levels, and in PBEsol unless another came close there, so a higher one may be the true one. Only the nearest neighbours are listed, so longer bonds may be left out.", "The remaining notes are on the crystal's structure and ground state.", "The gap in r²SCAN is typically 20 to 30% too narrow, by our tests."], "caution": "Some of these results are doubtful; see the notes after them.", "structure": {"cell": {"a": 6.694, "b": 6.961, "c": 6.45}, "sites": [["K", "8e", 0.25, 0.159, 0.25], ["O", "8f", 0, 0.0874, 0.5687]], "relaxed_in": "r²SCAN", "starting_structure": "a measured one from the Crystallography Open Database"}, "values": {"stable_charges": null, "transition_levels": null, "formation_energy_with_fermi_level_at_valence_band_top_eV": null, "formation_energy_with_fermi_level_in_mid_gap_eV": null}, "ground_state": {"method": "r²SCAN", "program": "our DFT code", "energy_above_hull_meV_per_atom": 0, "magnetic_order": "none"}, "notes_on_the_results": {"notes": ["The band edges are HSE06's, by our DFT code, 4.1 eV apart. Aligned by the mean electrostatic potential, HSE06's valence-band top lies 0.80 eV below r²SCAN's, and its conduction-band bottom 0.41 eV above r²SCAN's, whose gap is 2.91 eV with the supercell's settings. Unless it is said below, a deep level stays put while those edges move, so its depth changes by that edge's shift.", "The defect's levels aren't settled, since at a charge of −4 the whole cell rearranged. Started from the same rearrangement, the perfect supercell gains nothing that matters in PBEsol, so the rearrangement is the defect's own, and reaches too far for this cell.", "The study goes on without counting those runs of the defect, so none of the numbers below is settled. That leaves no calculated state at a charge of −4, though one there may be stable. It may lie far lower, so any formation energy below may be far too high, and any charge beyond those that were calculated is a guess. As the Fermi level rises through the gap, the defect's charge goes from 0 to −2, then −3. (0/−2) lies 2.71 eV above the valence-band top and 1.42 eV below the conduction-band bottom. It takes more than one electron at once (negative U), and there the charge −1 lies 0.10 eV higher. (−2/−3) lies 3.65 eV above the valence-band top and 0.47 eV below the conduction-band bottom.", "At a charge of 0, its nearest O (at first 1.51 Å away) moves about 0.35 Å inwards. At a charge of −2, one O atom nearby moves 2.5 Å, to lie between two empty sites, and then has 6 K at 2.51 to 2.59 Å. At a charge of −3, with three unpaired electrons and 94% of the atoms' spin on six O, its nearest O (at first 1.51 Å away) moves about 0.3 Å inwards.", "Formation energy, not settled: 0.31 eV with the Fermi level in mid-gap (0.31 eV at the valence-band top and −3.00 eV at the conduction-band bottom), under the conditions of growth that favour the defect most, with a chemical potential, counted from the element at 0 K, of −1.22 eV for O, in equilibrium with solid K₂O from the Materials Project. Under the conditions that favour it least, it costs 0.12 eV more. Where the energy is below zero, the defect would form until it had moved the Fermi level.", "At a charge of −2 the defect can capture a hole from the valence-band top, which frees 2.61 eV. Its luminescence isn't settled, since its levels aren't, so these numbers are only for information. The atoms then rearrange, by 9.9 amu^½ Å in mass-weighted distance, and give 0.66 eV to phonons, so the emission peaks at 1.94 eV. Of that relaxation, 0.52 eV is the correction for the cell's size, mostly for the ions' polarisation beyond it. The motion and its forces are only those within the cell. An atom moves by 1.5 Å or more, so that distance is too long if a like site lies nearer. By the forces that set off that motion, the phonons' mean energy is 41 meV, and so the Huang–Rhys factor is 16. That makes the band 0.39 eV wide at half its height in the cold, and 0.48 eV at 300 K. The two states' parabolas cross 1.4 eV up, which is the classical barrier to capture without light. Any error in HSE06's gap passes into these energies. This capture is at the level (−1/−2), 2.61 eV above the valence-band top and 1.52 eV below the conduction-band bottom. That isn't among the levels above, since the state at a charge of −1 misses being stable by 0.10 eV where it comes nearest. In that state, with one unpaired electron and 88% of the atoms' spin on two O, its nearest O (at first 1.51 Å away) moves about 0.2 Å inwards.", "These further numbers aren't settled. A state at a charge of −4 isn't counted, since the whole cell rearranged. If it is counted, then by r²SCAN's own states, at 0, −1, −2, −3 and −4, the uncounted state at a charge of −4 misses being stable by 1.20 eV."]}, "run_times": {"this_property": ["Our DFT code, r²SCAN single point (8 atoms, 72 k-points): 6 s on 4 vCPUs (AMD EPYC).", "Our DFT code, HSE06 single point with band energies (8 atoms, 64 k-points, bands at 2 k-points): 25 s on 16 vCPUs (AMD EPYC).", "Our DFT code, r²SCAN single point with band energies (8 atoms, 180 k-points, bands at 4 k-points): 7 s on 4 vCPUs (AMD EPYC).", "Our DFT code, r²SCAN DFPT Γ-point phonons, permittivity and Born charges with their ground state (8 atoms, 72 k-points, further k-points of its own for the field's response): 13 s on 16 vCPUs (AMD EPYC).", "pydefect, finite-size charge corrections, 19 runs: 2 s each on 4 vCPUs, summing to 38 s.", "Its runs, timed or not, include those on the perfect crystal, and any on an element, but not those behind its hull of competing phases."]}}